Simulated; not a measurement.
{"formula": "Li2CdSiS4", "space_group": "Pmn2_1", "property": "point defect", "of": {"defect": "Li on Si's site"}, "method": {"name": "r²SCAN supercell at one k-point, searched from several starting structures in PBEsol, corrected for its size, and set against HSE06's band edges", "program": "VASP 6.6.1, with our DFT code for the band edges and the permittivity, and pydefect 0.10.1 for the correction", "known_error": "This sort of defect wasn't checked systematically, but donors' levels deeper than 0.1 eV were 0.4 eV from measured ones on average, and anion vacancies' 0.6 eV, and localised holes were up to 0.8 eV too deep; formation energies were 0.5 eV off for Schottky and Frenkel pairs, nearly all in halides, and a like calculation of neutral oxygen vacancies was 0.8 eV off."}, "notes": ["Charges from +3 to −3 were calculated, in a supercell of 64 atoms whose images lie 12.0 Å apart. There, at one mean-value k-point, away from Γ, VASP relaxed 25 defect structures with PBEsol, and then, with r²SCAN, the best at each charge that the defect held. A relaxation stops, often at its first step in the second functional, once it is predicted to gain under 4 meV more in the first or 8 meV in the second, and that gain is counted. One that runs out of steps may have up to 50 meV left. The size correction (after Kumagai and Oba) uses a static permittivity of 6.3 to 8.1 by axis.", "The remaining notes are on the crystal's structure and ground state.", "The gap in r²SCAN is typically 20 to 30% too narrow, by our tests."], "caution": "Some of these results are doubtful; see the notes after them.", "values": {"host_band_gap_eV": 3.87, "stable_charges": [3, 2, 1, -1, -2, -3], "transition_levels": [{"charges": "+3/+2", "above_valence_band_eV": 0.52, "below_conduction_band_eV": 3.35}, {"charges": "+2/+1", "above_valence_band_eV": 0.7, "below_conduction_band_eV": 3.17}, {"charges": "+1/-1", "above_valence_band_eV": 1.67, "below_conduction_band_eV": 2.19}, {"charges": "-1/-2", "above_valence_band_eV": null, "below_conduction_band_eV": null}, {"charges": "-2/-3", "above_valence_band_eV": 2.8, "below_conduction_band_eV": 1.06, "kind": "hole localised at the defect"}], "formation_energy_with_fermi_level_at_valence_band_top_eV": {"+3": -0.17, "+2": 0.35, "+1": 1.05, "0": 3.04, "-1": 4.39, "-2": 6.92, "-3": 9.72}, "formation_energy_with_fermi_level_in_mid_gap_eV": 2.46, "growth_for_these_energies": {"favours_the_defect": "most", "chemical_potentials_from_elements_at_0_K_eV": {"Li": -2.3, "Si": -2.91}, "in_equilibrium_with": ["elemental S", "solid Li₄SiS₄ (structure by analogy)", "solid CdS from the Materials Project"]}, "opposite_growth": {"chemical_potentials_from_elements_at_0_K_eV": {"Li": -2.02, "Si": 0.0}, "in_equilibrium_with": ["elemental Si", "solid SiS₂ from the Materials Project", "solid Cd₂SiS₄ from Alexandria"], "adds_to_formation_energy_eV": 2.64}, "unpaired_electrons": {"+3": 0, "+2": 1, "+1": 0, "-1": 0, "-2": 1, "-3": 0}, "capture_of_a_carrier": {"charge_before": 0, "captures": "hole", "zero_phonon_line_eV": 1.99, "relaxation_energy_eV": 1.5, "mean_phonon_energy_meV": 17, "huang_rhys_factor": 88.7, "classical_barrier_to_nonradiative_capture_eV": 0.04, "emission_peak_if_radiative_eV": null, "emission_width_at_300_K_eV": null}}, "structure": {"cell": {"a": 7.662, "b": 6.801, "c": 6.342}, "sites": [["Li", "4b", 0.2457, 0.1702, 0], ["Cd", "2a", 0, 0.3554, 0.4998], ["Si", "2a", 0, 0.6756, 1.0006], ["S", "2a", 0, 0.3761, 0.903], ["S", "2a", 0, 0.6947, 0.3361], ["S", "4b", 0.223, 0.8282, 0.8825]], "relaxed_in": "r²SCAN", "starting_structure": "a calculated one from the Open Quantum Materials Database"}, "ground_state": {"method": "r²SCAN", "program": "our DFT code", "energy_above_hull_meV_per_atom": 0, "magnetic_order": "none"}, "notes_on_the_results": {"notes": ["Aligned by the mean electrostatic potential, HSE06's valence-band top lies 0.46 eV below r²SCAN's, and its conduction-band bottom 0.17 eV above r²SCAN's, whose gap is 3.23 eV with the supercell's settings. Unless it is said below, a deep level stays put while those edges move, so its depth changes by that edge's shift.", "The level (+1/−1) takes more than one electron at once (negative U), and there the charge 0 lies 0.32 eV higher. The level (−1/−2) isn't settled, since if the localised hole comes out too deep, it comes out too near the valence band. The crossing (−1/−3) doesn't depend on that, and lies 2.67 eV above the valence-band top. At the level (−2/−3) the hole is localised on a pair of S that were 3.95 Å apart. Its energy is taken from the orbital that it empties, in the distorted cell with that orbital filled, since r²SCAN would spread it out, and moves with the valence-band top from r²SCAN to HSE06.", "At a charge of −3, it has 4 S at 2.35 to 2.38 Å, where Si had 4 S at 2.13 Å. At a charge of −1, it has 4 S at 2.22 to 2.58 Å, where Si had 4 S at 2.13 Å, and lies 0.6 Å off the site, and one Li atom has moved 1.0 Å away from the defect's site, and two S have formed a bond of 2.10 Å. At a charge of +1, it has 4 S at 2.33 to 2.63 Å, 1 Cd at 2.81 Å and 1 Li at 2.82 Å, where Si had 4 S at 2.13 Å (of which 1 S is now 2.93 Å away), and lies 2.1 Å off the site, and one S atom has moved 1.8 Å towards the defect's site, and two S have formed a bond of 2.07 Å. At a charge of +2, with one unpaired electron and 85% of the atoms' spin on two S, it has 6 S at 2.50 to 2.71 Å, 1 Cd at 2.73 Å and 2 Li at 2.81 to 3.01 Å, where Si had 4 S at 2.13 Å, and lies 2.3 Å off the site, and one S atom has moved 1.9 Å towards the defect's site, and two S have formed a bond of 2.05 Å. At a charge of +3, it has 5 S at 2.53 to 2.87 Å and 1 Li at 2.75 Å, where Si had 4 S at 2.13 Å (of which 2 S are now 3.09 to 3.82 Å away), and lies 2.4 Å off the site, and 2 S atoms have moved 1.5 to 1.7 Å off their sites, and two S have formed a bond of 2.08 Å. At a charge of −2 the defect has the localised hole. It is shared by two S, which close from 3.95 to 3.26 Å and hold 49% and 35% of its orbital.", "At a charge of 0 the defect can capture a hole from the valence-band top, which frees 1.99 eV. The atoms then move, by 6.5 amu^½ Å in mass-weighted distance, and give 1.50 eV to phonons, so the emission peaks at 0.49 eV. Of that relaxation, 0.15 eV is the correction for the cell's size, mostly for the ions' polarisation beyond it. The motion and its forces are only those within the cell. By the forces that set off that motion, the phonons' mean energy is 17 meV, and so the Huang–Rhys factor is 89. That makes the band 0.37 eV wide at half its height in the cold, and 0.67 eV at 300 K. The two states' parabolas cross 0.04 eV up, which is the classical barrier to capture without light. Any error in HSE06's gap passes into these energies. This capture is at the level (+1/0), 1.99 eV above the valence-band top and 1.87 eV below the conduction-band bottom. That isn't among the levels above, since the state at a charge of 0 misses being stable by 0.32 eV where it comes nearest. In that state, with one unpaired electron and 89% of the atoms' spin on two S, it has 4 S at 2.28 to 2.77 Å, where Si had 4 S at 2.13 Å, and lies 1.6 Å off the site, and one S atom has moved 1.3 Å towards the defect's site, and two S have formed a bond of 2.07 Å. Stiff modes rule the phonons' mean energy, so the Huang–Rhys factor is a lower bound. By these energies so much of what the capture frees goes to phonons that it would hardly give light, so its peak and width are only for information. The hole is taken from its band's edge, though by this method it first traps itself in this crystal, by 0.21 eV, which would lower the zero-phonon line by as much. In our tests in GaN, this method's emission peaks were 0.15 to 0.9 eV too low.", "By this method a hole also traps itself in the perfect crystal, by 0.21 eV, so no more than the rest of its depth binds it to the defect.", "These numbers aren't settled, and are only for information. Counted from the valence-band top, the runs put the level (−1/−2) at 2.53 eV.", "With the Fermi level less than 0.06 eV above the valence-band top, or less than 0.62 eV below the conduction-band bottom, its energy is below zero, so it would form until it had pushed the Fermi level back.", "The size correction reaches 2.6 eV, so the energy at a charge of +3 and −3 is less sure. The charges +2 and −2 are stable by 0.13 eV at most, which is within this method's error, so they may not all be stable. At a charge of +1, +2 and +3 it has moved so far that it is really an interstitial beside a vacancy. This Li has no valence electron left to give once the defect's charge is −3, so at −1, +1 and +3 the further holes are on the host's atoms. Only the nearest neighbours are listed, so longer bonds may be left out. HSE06 often makes so wide a gap too narrow, by a few tenths of an eV or, in the widest, by over 2 eV, so levels may lie further from one edge or both than is given, and one just inside the true gap may be missed. The edges' error also passes into the formation energies of charged states, and of those with a shallow or localised carrier."]}, "run_times": {"this_property": ["Our DFT code, r²SCAN single point (16 atoms, 36 k-points): 9 s on 4 vCPUs (AMD EPYC 9R45).", "Our DFT code, HSE06 single point with band energies (16 atoms, 3×3×3 k-mesh, bands at 2 k-points): 56 s on 16 vCPUs (AMD EPYC).", "Our DFT code, r²SCAN single point with band energies (16 atoms, 64 k-points, bands at 4 k-points): 23 s on 4 vCPUs (AMD EPYC).", "Our DFT code, r²SCAN DFPT Γ-point phonons, permittivity and Born charges with their ground state (16 atoms, 36 k-points, further k-points of its own for the field's response): 6 s on one H100 GPU.", "pydefect, finite-size charge corrections, 38 runs: 1 to 4 s each on 4 vCPUs, summing to 85 s.", "Its runs, timed or not, include those on the perfect crystal, and any on an element, but not those behind its hull of competing phases."]}}